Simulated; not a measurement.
{"formula": "Hf4Ni3Pd", "space_group": "Pmm2", "property": "orbital make-up of the electronic states", "method": {"name": "r²SCAN, with Löwdin's projections of the states", "program": "our DFT code", "known_error": "In our tests on 61 crystals, our DFT code and VASP agreed within 0.05 eV on a centre and 1 point on a share nine times in ten, but another choice of orbitals often changes a share by 10 to 60% of itself, and typically moves a centre by 0.1 eV, or by 0.3 for an early metal's d and 0.7 for a metal's p."}, "notes": ["Our DFT code projects the states on free atoms' orbitals, made orthogonal by Löwdin's method, and our own script averages over energy, so counts and shares are approximate.", "A shell's centre is the mean energy of the middle 80% of its filled states, over all its element's atoms, and its marks are the means around their 10% and 90% points. Its count includes its share of the bonds, so a formally empty shell has one too.", "Energies are from the Fermi level, and states are counted down to −12 eV, or −17 for Hf 5d. A shell may have gaps between its marks, so its centre is a mean and needn't be a level. Weight in a distant band can pull a mark far out, and the centre too.", "Densities of states are of both spins, and are converged to about 5%, except beside narrow peaks and in dips. Those at the Fermi level are averaged over about 0.1 eV, so beside a steep edge they take in its tail.", "The rest of the states lies in shells that aren't named, such as most elements' outer s, or in no orbital, as between the atoms. Most metals' empty p shells aren't projected on, so their neighbours' counts and shares take in part of that weight.", "These states are calculated without spin–orbit coupling, which would split Hf 5d."], "structure": {"cell": {"a": 3.243, "b": 4.132, "c": 9.944}, "sites": [["Hf", "1a", 0, 0, 0], ["Hf", "1b", 0, 0.5, 0.2952], ["Hf", "1c", 0.5, 0, 0.5071], ["Hf", "1d", 0.5, 0.5, 0.7764], ["Ni", "1a", 0, 0, 0.7277], ["Ni", "1b", 0, 0.5, 0.5628], ["Ni", "1c", 0.5, 0, 0.2378], ["Pd", "1d", 0.5, 0.5, 0.062]], "relaxed_in": "r²SCAN", "starting_structure": "a calculated one from the Alexandria database"}, "values": {"filled_shells": {"Hf 5d": {"electrons_per_atom": 3.1, "centre_eV": -2.46, "lower_mark_eV": -4.9, "upper_mark_eV": -0.4}, "Ni 3d": {"electrons_per_atom": 8.8, "centre_eV": -2.42, "lower_mark_eV": -3.5, "upper_mark_eV": -1.5}, "Pd 4d": {"electrons_per_atom": 9.1, "centre_eV": -4.47, "lower_mark_eV": -5.3, "upper_mark_eV": -2.7}}, "states_at_the_fermi_level_per_eV_per_atom": 0.59, "mean_states_per_eV_per_atom_in_ranges_from_the_fermi_level": {"−1.5 to 0 eV": 0.68, "−0.3 to 0 eV": 0.64, "0 to 0.3 eV": 0.53, "0 to 1.5 eV": 0.85}, "shares_at_the_fermi_level_percent": {"Hf 5d": 61, "Ni 3d": 15, "Pd 4d": 2, "the rest": 22}, "states_at_the_fermi_level_per_eV_per_atom_of_its_element": {"Hf 5d": 0.72, "Ni 3d": 0.23, "Pd 4d": 0.099}}, "ground_state": {"method": "r²SCAN", "program": "our DFT code", "energy_above_hull_meV_per_atom": 24, "magnetic_order": "none"}, "notes_on_the_results": {"notes": ["Within 1.5 eV of the Fermi level the density of states, per eV and atom and averaged over about 0.1 eV, is highest (1.21) at +0.65 eV. Within 1.5 eV of the Fermi level it is lowest (0.51) at +0.20 eV."]}, "run_times": {"this_property": ["Our DFT code, r²SCAN single point with density of states (8 atoms, 396 k-points, 2,240-point k-mesh for the density of states): 69 s on 16 vCPUs (AMD EPYC)."]}}